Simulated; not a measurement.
{"formula": "BaTe", "space_group": "Fm-3m", "property": "an insulator's quasiparticle gap, with spin–orbit coupling", "method": {"name": "G₀W₀ with spin–orbit coupling, starting from the crystal as relaxed in r²SCAN+rVV10", "program": "dft", "run_in": "G₀W₀ with spin–orbit coupling", "as_run": ["G₀W₀ from r²SCAN, by the DFT code, on the structure that r²SCAN+rVV10 relaxed in the DFT code, with the screening's full dependence on frequency and without phonons. Each band edge is then moved as spin–orbit coupling moves it in r²SCAN."], "by_quantity": ["band gap, least direct gap: G₀W₀ from r²SCAN, plus r²SCAN's shift by spin–orbit coupling"], "in_general": "One step of many-body perturbation theory corrects the band edges, usually r²SCAN's. With elements beyond Ni, each then moves as spin–orbit coupling moves it in r²SCAN. Excitons and phonons are left out. On 23 heavy-atom crystals it missed measured gaps by 0.2 eV on average and 0.9 at worst, mostly too wide. Beyond those, CsF's was 0.8 too narrow. Copper's filled d levels make gaps about 1 eV too narrow, probably partly because our basis is incomplete. The DFT code calculates the quasiparticle levels, and r²SCAN's with and without the coupling. Our own scripts extrapolate the first in plane waves and k-points, interpolate them onto the crystal's denser bands, and add the coupling's effect.", "caveats": ["No parameter was fitted to measurement, but r²SCAN is G₀W₀'s usual start here because it came nearest to measured gaps in tests, which may have included this crystal."]}, "notes": ["G₀W₀ from r²SCAN, by the DFT code, on the structure that r²SCAN+rVV10 relaxed in the DFT code, with the screening's full dependence on frequency and without phonons. Each band edge is then moved as spin–orbit coupling moves it in r²SCAN."], "structure": {"cell": {"a": 7.016}, "sites": [["Ba", "4a", 0, 0, 0], ["Te", "4b", 0.5, 0.5, 0.5]], "relaxed_in": "r²SCAN+rVV10", "starting_structure": "a measured one from the Crystallography Open Database"}, "values": {"band_gap_by_G₀W₀_plus_r²SCAN's_shift_by_spin–orbit_coupling_in_eV": 2.76, "least_direct_gap_by_G₀W₀_plus_r²SCAN's_shift_by_spin–orbit_coupling_in_eV": 3.16, "excess_of_the_least_direct_gap_over_the_band_gap_by_G₀W₀_plus_r²SCAN's_shift_by_spin–orbit_coupling_in_eV": 0.4}, "notes_on_the_results": {"notes": ["Band gap in G₀W₀, with spin–orbit coupling: 2.76 eV, indirect, from Γ to X. The least direct gap is 3.16 eV, at X. Without the coupling the band gap is 3.03 eV. The steps and the error that follow are of that gap.", "In r²SCAN without rVV10, G₀W₀'s two edge states lie 1.96 eV apart. With bare exact exchange in place of r²SCAN's exchange and correlation they would lie 7.4 eV apart, so screening takes back 4.3 eV. The quasiparticles' weights Z are 0.78 at the top and 0.81 at the bottom.", "Convergence: 128 k-points, with the screening and the empty bands cut off at 100 eV, give an unconverged 2.79 eV. Extrapolating the mesh, from 64 and 128 points, changes that by +0.02 eV. Extrapolating the basis, by runs with harder PAW files and cutoffs of up to 400 eV on a coarser mesh, and by a remainder that is fitted to higher cutoffs in small cells, changes it by +0.21 eV. The numerical error is about ±0.06 eV, mostly from the basis."], "on_the_method": {"caveats": ["The numerical error is about ±0.06 eV, mostly from the basis."], "uncertainty_of_the_calculation": {"band gap": "0.06 eV"}}}, "run_times": {"this_calculation": ["G₀W₀@r²SCAN quasiparticle energies with their ground state, 7 runs (2 atoms): from 2 s (2×2×2 k-mesh, 209 bands, 100 eV screening cutoff) to 2.1 min (2×2×2 k-mesh, 1,581 bands, 400 eV screening cutoff) on 4 vCPUs (AMD EPYC), summing to 3.3 min.", "r²SCAN+rVV10 single point with band energies (2 atoms, 5×5×5 k-mesh, bands at 9 k-points): 2 s on 4 vCPUs (AMD EPYC).", "r²SCAN single point, 2 runs (2 atoms): 2 s (5×5×5 k-mesh) and 4 s (432 k-points) on 4 vCPUs.", "r²SCAN single point with band energies, 3 runs (2 atoms, 5×5×5 k-mesh): from 2 s (bands at 6 k-points) to 3 s (bands at 12 k-points) on 4 vCPUs (Intel Xeon), summing to 8 s.", "r²SCAN+SOC single point with band energies (2 atoms, 5×5×5 k-mesh, with a search for the band edges over many further k-points): 8 s on 4 vCPUs (AMD EPYC).", "Together these used 15 vCPU-minutes."]}}